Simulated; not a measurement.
{"material": "amorphous SiO₂/largely crystalline HfO₂ with an oxide layer of 75% Ge and 25% Ce", "family": "dipole layers between amorphous silica and largely crystalline hafnia", "design": {"dopant": "Ge", "codopant": "Ce", "share": 25}, "added_cations_1e14_per_cm2": {"Ce": 1.81, "Ge": 5.44}, "method": "Learned potentials made this structure. NEP89 quenched the two films, and PET-MAD relaxed them, and then, with every mass set to 25 u, melted the middle of the stack at 5000 K, held it at 3200 K for 4.5 ps, cooled it to 1400 K in 9 ps and then to 100 K, and relaxed it. r²SCAN at 500 eV (PAW, Γ point, dipole correction) then relaxed it for up to 12 steps, towards 0.12 eV/Å. Atoms tagged 0 stayed where the potentials put them, and those tagged 2 moved as one body. The undoped stacks' and crystalline oxides' values were calculated beforehand in the DFT code, with the same PAW files. A threshold shift is the vacuum step of a blank, which is the same stack with a layer of HfO₂, less this stack's.", "check_against_measurements": "This method missed its check: for six elements, differences between mean shifts were 0.32 V off, where 0.25 was allowed and predicting no change gives 0.44. That supports a large change's direction, and not its size. The other quantities are unchecked. No measured shift was compared for Ce. No measured shift was compared for Ge.", "limits": "There is no silicon channel, gate metal or fixed charge, and the layer was put at the interface by hand. The potentials have no explicit long-range electrostatics. PET-MAD's energies favour large dipoles more than r²SCAN's do, so it probably exaggerates differences between layers. The slab's free faces can set its gap. The melt's height is fixed by an assumed volume for each oxide, which the added thickness mostly repeats.", "note": "This is one small glass. Its step scatters from glass to glass by 0.6 to 1.2 V, depending on the layer, so only the mean of many is a prediction. A state's shares are as the DFT code divides it among the atoms, and another division would give other shares.", "zero_of_the_shifts": "The blank only adds HfO₂ to HfO₂, which should shift nothing, yet its vacuum step lies 0.26 ± 0.05 V from that of the stack with no layer, for an unknown cause. So the zero of these shifts is unsure by about that much, and those from the blank were mostly more negative than the measured ones.", "threshold_shift_of_all_cells_V": {"mean": -0.281, "standard_error": 0.07, "cells": 121, "mean_from_the_stack_with_no_layer": -0.006}, "r2SCAN": {"vacuum_step_hafnia_less_silica_eV": -2.471, "slab_gap_eV": 1.555, "highest_filled_state_shares": {"O": 0.96, "Si": 0.01, "Hf": 0.01, "Ge": 0.01, "Ce": 0.0}, "lowest_empty_state_shares": {"O": 0.05, "Si": 0.0, "Hf": 0.0, "Ge": 0.0, "Ce": 0.95}, "threshold_shift_V": 0.544, "largest_force_left_eV_per_angstrom": 0.099, "dopants": {"Ce": {"effective_coordination_number": 4.1, "oxygen_bond_angstrom": 2.165, "share_of_its_oxygens_on_Si": 0.2, "share_of_its_oxygens_on_Hf": 0.7}, "Ge": {"effective_coordination_number": 4.13, "oxygen_bond_angstrom": 1.774, "share_of_its_oxygens_on_Si": 0.22, "share_of_its_oxygens_on_Hf": 0.74}}, "Si_O_Si_bridges": 42, "oxygens_on_one_Si": 12, "O_O_bonds": 0}, "structure_from_the_learned_potentials": {"cell_angstrom": [10.5, 10.5, 29.0], "elements": "O O O O Si O O Si Si Si O O Si O O O O Si Si O O O O O Si Si O Si O O O O O Si Si Si O Si Si Si Si O O O O O O Si O O O O O O O O O O Si Si Si O O Si O O Si O O O Si O O O O O Hf O O Hf O O O O Hf O O O O O O O Hf O Hf O Hf O O Hf O O Hf Hf Hf Hf O Hf Hf O O Hf O O Hf O O O O O O Hf Hf O Hf O O O O O Hf Hf Hf O O Hf O Hf O O Hf O O O O O O O O O Ge O O Ge Ge O O Ge O O Ge O O Ce O Ge O Ce", "tags": "101101000001100010010001011001010111111110001101100101011110111010010001211112222122122111112211122211121112211212122121211121121212222212211222111111111111111111111111", "positions_angstrom": [[2.855, 6.949, 9.804], [8.428, 9.501, 7.328], [1.338, 2.524, 9.465], [1.772, 9.103, 18.049], [6.46, 1.243, 5.852], [6.567, 9.596, 11.942], [7.334, 5.438, 5.568], [0.918, 10.482, 6.366], [5.293, 10.36, 8.096], [8.407, 6.592, 6.027], [3.147, 2.494, 5.935], [9.028, 6.069, 11.927], [6.102, 9.067, 10.512], [2.041, 4.934, 5.905], [6.105, 4.55, 7.818], [6.341, 0.931, 7.444], [5.299, 10.259, 9.708], [0.314, 2.493, 8.178], [7.405, 8.448, 8.024], [1.567, 0.042, 10.143], [0.814, 1.424, 7.088], [8.409, 8.034, 5.196], [5.873, 8.886, 7.635], [4.79, 5.241, 10.017], [0.693, 5.272, 6.772], [6.53, 2.56, 10.639], [4.078, 3.379, 13.478], [3.574, 0.929, 5.98], [9.287, 2.164, 8.572], [5.338, 2.733, 9.532], [3.861, 0.274, 7.456], [5.889, 0.56, 14.13], [2.281, 0.068, 5.468], [0.586, 9.577, 9.202], [2.708, 2.533, 13.554], [0.08, 5.623, 12.119], [5.876, 5.107, 15.14], [1.298, 6.663, 9.538], [9.096, 1.201, 9.885], [6.996, 10.159, 13.378], [1.228, 1.539, 10.78], [7.872, 6.982, 7.519], [10.147, 10.115, 5.417], [5.003, 0.852, 5.182], [5.856, 2.13, 12.004], [0.531, 8.072, 9.764], [0.218, 3.897, 7.437], [9.024, 1.168, 14.607], [1.783, 3.714, 14.328], [9.927, 5.966, 6.002], [1.153, 6.205, 8.0], [5.112, 7.824, 10.682], [7.592, 0.254, 5.191], [2.078, 1.994, 12.118], [3.555, 4.084, 7.945], [7.556, 1.351, 10.256], [1.085, 6.384, 13.139], [7.343, 3.993, 10.729], [0.124, 3.742, 14.38], [6.264, 4.364, 6.186], [4.143, 6.56, 10.679], [9.619, 10.23, 9.45], [0.735, 5.58, 10.621], [4.898, 4.13, 8.859], [10.122, 1.607, 11.106], [6.743, 2.852, 5.737], [3.355, 4.049, 6.32], [10.298, 4.178, 12.856], [0.94, 9.397, 7.57], [4.732, 4.597, 5.631], [8.635, 9.6, 5.719], [7.39, 8.565, 9.641], [4.401, 9.436, 22.003], [4.361, 5.206, 17.426], [10.38, 7.432, 16.642], [4.47, 2.513, 19.257], [9.669, 2.347, 19.559], [7.17, 0.69, 23.763], [1.872, 9.434, 21.797], [0.63, 2.436, 23.385], [7.17, 7.692, 23.774], [0.68, 1.078, 19.666], [7.17, 4.185, 23.769], [4.727, 4.19, 23.811], [5.952, 2.603, 13.889], [4.727, 7.684, 23.814], [4.406, 2.438, 21.998], [8.448, 7.703, 20.271], [3.086, 0.562, 20.154], [9.76, 5.738, 18.53], [3.038, 4.563, 20.07], [6.565, 6.231, 12.665], [5.875, 2.437, 23.392], [9.649, 9.436, 22.006], [5.889, 4.243, 16.88], [0.703, 3.642, 19.482], [6.188, 2.831, 19.897], [4.728, 0.689, 23.814], [7.121, 5.945, 21.814], [5.874, 9.436, 23.395], [6.232, 7.282, 19.239], [3.502, 7.785, 20.159], [8.523, 8.815, 16.284], [0.625, 5.937, 23.388], [2.458, 2.389, 19.401], [3.723, 9.479, 19.069], [6.864, 2.617, 18.032], [3.287, 7.686, 22.283], [5.87, 5.937, 23.395], [2.594, 1.895, 17.463], [3.727, 6.231, 12.215], [8.534, 7.688, 22.296], [10.128, 4.6, 15.672], [7.12, 9.438, 21.81], [1.116, 5.626, 19.778], [4.404, 5.938, 21.995], [9.982, 4.19, 23.816], [2.105, 6.269, 18.221], [1.923, 7.69, 23.761], [4.199, 10.235, 16.735], [9.65, 5.94, 22.002], [7.768, 5.909, 19.477], [7.291, 9.262, 19.439], [8.418, 0.644, 20.131], [3.29, 4.188, 22.28], [5.936, 4.762, 19.563], [7.639, 5.28, 17.442], [1.877, 2.439, 21.797], [9.019, 9.005, 18.253], [1.924, 4.183, 23.754], [6.625, 6.899, 14.494], [3.292, 0.687, 22.28], [8.538, 4.189, 22.294], [9.983, 0.688, 23.814], [9.653, 2.44, 22.002], [0.629, 9.434, 23.387], [5.537, 10.104, 19.383], [8.54, 0.688, 22.292], [1.923, 0.684, 23.751], [8.366, 3.965, 20.183], [4.386, 6.211, 19.111], [1.874, 5.943, 21.801], [9.981, 7.685, 23.818], [7.126, 2.442, 21.808], [0.599, 7.536, 20.171], [5.044, 2.521, 15.975], [7.806, 2.002, 15.435], [7.269, 10.368, 17.33], [10.25, 2.176, 14.461], [8.433, 6.783, 15.476], [4.909, 8.617, 16.293], [8.332, 0.638, 13.25], [2.37, 7.264, 15.639], [7.853, 1.463, 17.125], [1.591, 7.586, 17.147], [4.133, 7.902, 17.698], [7.469, 8.882, 14.282], [7.668, 4.956, 12.17], [6.566, 8.103, 16.555], [4.774, 7.828, 14.716], [9.348, 5.814, 16.729], [9.434, 10.422, 15.547], [9.403, 2.003, 17.675], [3.003, 6.01, 14.092], [7.55, 3.762, 13.452], [3.683, 1.392, 16.202], [2.88, 1.305, 14.631], [0.185, 9.413, 19.74]]}, "structure_after_r2SCAN": {"cell_angstrom": [10.5, 10.5, 29.0], "elements": "O O O O Si O O Si Si Si O O Si O O O O Si Si O O O O O Si Si O Si O O O O O Si Si Si O Si Si Si Si O O O O O O Si O O O O O O O O O O Si Si Si O O Si O O Si O O O Si O O O O O Hf O O Hf O O O O Hf O O O O O O O Hf O Hf O Hf O O Hf O O Hf Hf Hf Hf O Hf Hf O O Hf O O Hf O O O O O O Hf Hf O Hf O O O O O Hf Hf Hf O O Hf O Hf O O Hf O O O O O O O O O Ge O O Ge Ge O O Ge O O Ge O O Ce O Ge O Ce", "tags": "101101000001100010010001011001010111111110001101100101011110111010010001211112222122122111112211122211121112211212122121211121121212222212211222111111111111111111111111", "positions_angstrom": [[2.74, 6.809, 9.925], [8.428, 9.501, 7.328], [1.311, 2.495, 9.478], [1.408, 8.746, 18.015], [6.46, 1.243, 5.852], [6.36, 9.412, 11.932], [7.334, 5.438, 5.568], [0.918, 10.482, 6.366], [5.293, 10.36, 8.096], [8.407, 6.592, 6.027], [3.147, 2.494, 5.935], [8.902, 5.94, 11.954], [6.006, 8.966, 10.454], [2.041, 4.934, 5.905], [6.105, 4.55, 7.818], [6.341, 0.931, 7.444], [5.248, 10.213, 9.702], [0.314, 2.493, 8.178], [7.405, 8.448, 8.024], [1.519, -0.023, 10.118], [0.814, 1.424, 7.088], [8.409, 8.034, 5.196], [5.873, 8.886, 7.635], [4.748, 5.146, 10.087], [0.693, 5.272, 6.772], [6.475, 2.459, 10.562], [3.885, 3.226, 13.486], [3.574, 0.929, 5.98], [9.287, 2.164, 8.572], [5.309, 2.682, 9.452], [3.861, 0.274, 7.456], [5.67, 0.443, 14.039], [2.281, 0.068, 5.468], [0.543, 9.523, 9.178], [2.54, 2.342, 13.525], [-0.064, 5.437, 12.045], [5.693, 4.687, 15.019], [1.204, 6.598, 9.55], [9.048, 1.147, 9.833], [6.749, 9.961, 13.362], [1.15, 1.458, 10.737], [7.872, 6.982, 7.519], [10.147, 10.115, 5.417], [5.003, 0.852, 5.182], [5.751, 2.096, 11.931], [0.47, 8.023, 9.761], [0.218, 3.897, 7.437], [8.817, 0.923, 14.536], [1.569, 3.475, 14.308], [9.927, 5.966, 6.002], [1.153, 6.205, 8.0], [5.025, 7.715, 10.57], [7.592, 0.254, 5.191], [1.983, 1.876, 12.072], [3.555, 4.084, 7.945], [7.5, 1.245, 10.209], [0.955, 6.147, 13.082], [7.332, 3.864, 10.649], [-0.091, 3.49, 14.266], [6.264, 4.364, 6.186], [4.071, 6.455, 10.734], [9.58, 10.182, 9.409], [0.552, 5.476, 10.542], [4.898, 4.13, 8.859], [10.052, 1.528, 11.075], [6.743, 2.852, 5.737], [3.355, 4.049, 6.32], [10.178, 3.963, 12.733], [0.94, 9.397, 7.57], [4.732, 4.597, 5.631], [8.635, 9.6, 5.719], [7.352, 8.53, 9.645], [3.928, 8.982, 21.877], [3.986, 4.929, 17.16], [10.04, 7.116, 16.599], [4.057, 2.086, 19.155], [9.265, 1.918, 19.478], [6.696, 0.235, 23.636], [1.398, 8.98, 21.67], [0.156, 1.982, 23.259], [6.696, 7.238, 23.648], [0.258, 0.634, 19.549], [6.696, 3.731, 23.642], [4.253, 3.736, 23.685], [5.802, 2.494, 13.818], [4.253, 7.23, 23.688], [3.932, 1.984, 21.872], [8.037, 7.272, 20.135], [2.655, 0.148, 20.042], [9.401, 5.343, 18.419], [2.626, 4.152, 19.899], [6.403, 6.0, 12.586], [5.401, 1.983, 23.265], [9.175, 8.981, 21.879], [5.547, 3.901, 16.819], [0.292, 3.214, 19.39], [5.788, 2.377, 19.744], [4.254, 0.234, 23.688], [6.647, 5.491, 21.687], [5.4, 8.982, 23.268], [5.806, 6.837, 19.156], [3.073, 7.319, 20.054], [8.214, 8.535, 16.157], [0.151, 5.483, 23.261], [2.042, 1.957, 19.234], [3.328, 9.048, 19.044], [6.506, 2.223, 17.914], [2.813, 7.232, 22.156], [5.396, 5.483, 23.268], [2.241, 1.505, 17.313], [3.688, 6.158, 12.289], [8.06, 7.234, 22.17], [9.887, 4.342, 15.555], [6.646, 8.984, 21.683], [0.715, 5.212, 19.612], [3.93, 5.484, 21.868], [9.508, 3.736, 23.69], [1.726, 5.889, 18.066], [1.45, 7.236, 23.634], [3.878, 9.885, 16.613], [9.176, 5.486, 21.875], [7.369, 5.478, 19.338], [6.85, 8.796, 19.266], [7.977, 0.224, 20.016], [2.816, 3.734, 22.153], [5.53, 4.313, 19.249], [7.321, 4.928, 17.302], [1.403, 1.985, 21.67], [8.611, 8.654, 18.152], [1.45, 3.729, 23.628], [6.342, 6.56, 14.423], [2.818, 0.233, 22.154], [8.064, 3.734, 22.168], [9.509, 0.234, 23.688], [9.179, 1.986, 21.876], [0.155, 8.98, 23.26], [5.146, 9.721, 19.241], [8.066, 0.234, 22.165], [1.449, 0.23, 23.624], [7.917, 3.542, 20.066], [3.953, 5.782, 18.935], [1.4, 5.489, 21.675], [9.507, 7.231, 23.692], [6.652, 1.988, 21.681], [0.189, 7.089, 20.079], [4.752, 2.205, 15.931], [7.589, 1.793, 15.327], [6.914, 10.048, 17.122], [10.036, 1.925, 14.344], [8.13, 6.489, 15.372], [4.627, 8.279, 16.274], [8.136, 0.351, 13.2], [2.043, 7.122, 15.525], [7.524, 1.13, 16.968], [1.26, 7.271, 17.04], [3.764, 7.554, 17.624], [7.098, 8.649, 14.296], [7.582, 4.781, 12.114], [6.275, 7.756, 16.608], [4.508, 7.443, 14.725], [9.024, 5.492, 16.613], [9.162, 10.173, 15.504], [9.054, 1.644, 17.59], [2.783, 5.749, 14.084], [7.483, 3.59, 13.395], [3.416, 1.046, 16.096], [2.662, 1.046, 14.511], [-0.25, 8.97, 19.627]]}, "run_times": ["melt and quench of 2 cells with the learned potential PET-MAD, 64 runs (168 atoms): 2,099 to 6,248 s each on 4 vCPUs (AMD EPYC, Intel Xeon).", "r²SCAN relaxation, 127 runs (168 atoms): 336 to 10,335 s each on 16 vCPUs (AMD EPYC, Intel Xeon).", "HSE06 single point, 4 runs (168 atoms): 605 to 1,280 s each on 16 vCPUs (AMD EPYC, Intel Xeon)."]}